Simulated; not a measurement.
{"formula": "ScMn2B4", "space_group": "Immm", "property": "optical response and colour of a metal", "method": {"name": "r²SCAN", "program": "dft", "known_error": "In our tests on 21 metals, its reflectance near 633 nm missed the measured one by 4 percentage points in the median, but by 19 to 28 in copper, TiN and AuAl₂, and in an earlier test by 38 in VN."}, "notes": ["The spectrum is that of independent particles, without local fields or spin–orbit coupling. The free electrons' damping isn't calculated, but taken as 0.1 eV. The transitions between bands are smeared by 0.1 eV, and their lifetimes, which would smooth peaks and dips, are left out.", "A reflectance is a flat surface's at normal incidence, and the colour is that of its mirror reflection in daylight. They and ε are means over polarisations. The film is free-standing and has that mean ε, and the sunlight is AM1.5G. The sphere is far smaller than the wavelength, and a value for a range is a mean over photon energy.", "These are the figures of the magnetic order that is given, and can change much with that order. The plasma energy and colour can be far off if the moments are false.", "The lowest plasmon is taken as the first energy at which ε₁ rises through zero with an ε₂ under 2, or under 5 if that zero is sharp. The strongest peak of energy loss can lie far higher. Over 8 eV ε₁ often grazes zero, so the plasmon can be many eV wide, and another zero could have counted. Its energy hasn't been tested against measurement.", "The remaining notes are on the crystal's structure and ground state.", "r²SCAN can give a metal moments that are too large, or that the real one lacks, and can choose the wrong order."], "values": {"unscreened_plasma_energy_of_free_electrons_eV": 3.04, "least_unscreened_plasma_energy_over_polarisations_eV": 1.72, "polarisation_of_plasmon_and_onset": "along a", "lowest_plasmon_eV": 22.07, "interband_onset_eV": null, "reflectance_percent": {"450 nm": 49, "550 nm": 51, "633 nm": 56, "650 nm": 57}, "permittivity_at_633_nm": {"ε1": 0.59, "ε2": 24}, "interband_ε2": {"0.5 eV": 45, "0.75 eV": 28, "1 eV": 23, "1.25 eV": 21, "1.5 eV": 20, "2 eV": 22, "3 eV": 13, "5 eV": 8.5}, "colour_CIELAB": {"L*": 77, "a*": 3, "b*": 3, "C*": 5}, "sunlight_absorbed_by_an_opaque_piece_percent": 46, "daylight_through_a_10_nm_film_percent": 24, "width_of_hyperbolic_range_eV": 0.0, "absorption_of_a_small_sphere_in_water_um2_per_um3": {"400 to 700 nm": 14, "700 to 1350 nm": 4.7}, "mean_interband_ε2_from_800_to_2500_nm": 25}, "structure": {"cell": {"a": 3.037, "b": 3.257, "c": 12.985}, "sites": [["Sc", "2a", 0, 0, 0], ["Mn", "4j", 0.5, 0, 0.1882], ["B", "4i", 0, 0, 0.4272], ["B", "4j", 0.5, 0, 0.3555]], "relaxed_in": "r²SCAN", "starting_structure": "a calculated one from the Alexandria database"}, "ground_state": {"method": "r²SCAN", "program": "dft", "energy_above_hull_meV_per_atom": 64, "magnetic_order": "antiferromagnetic"}, "notes_on_the_results": {"notes": ["The free electrons' plasma energy is 3.04 eV (4.1 along a, 2.7 along b and 1.7 along c). The plasmon is given for light polarised along a, where the crystal conducts best. That polarisation's ε₁ first rises through zero at 1.41 eV, but with an ε₂ of 13 that is too damped to count as a plasmon. The lowest zero that is sharp, or has little loss, is the plasmon at 22.07 eV.", "Up to 8 eV, the mean ε₂ of the transitions between bands has a local peak of 31 at 1.8 eV. For light polarised along a, the ε₂ of the transitions between bands is already over 1 at 0.3 eV, the lowest energy that is looked at, so no onset is given. A clear window, in which it stays under 1 just above the plasmon, is looked for only where the plasmon lies under 5 eV.", "At 633 nm, by axis, ε is −0.38 + 19i along a, −0.65 + 24i along b and 2.8 + 27i along c. Depending on the polarisation, it reflects 53% along a, 57% along b and 57% along c, a contrast of 4 points.", "The absorption of a small sphere of it in water has no strong, clear peak between 0.5 and 5 eV, but rises to 52 μm² per μm³ by 5 eV. The sphere's plasmon needs ε₁ near −3.5 and a small ε₂.", "From 5.70 eV to 8 eV, the highest that is looked at, ε₁ is negative for one polarisation and positive for another, and that is the widest of several such stretches. But to count as hyperbolic it has to be larger in size than ε₂ in both, and no such range is 0.05 eV wide. Within that stretch it comes nearest at 7.90 eV, where ε is 0.68 + 4.9i along a, −0.80 + 6.0i along b and 0.62 + 5.4i along c."]}, "run_times": {"this_property": ["r²SCAN single point with independent-particle optics (14 atoms, 810 k-points, 129 bands, k·p interpolation between the k-points, spin-polarised): 2.2 min on 16 vCPUs (AMD EPYC)."]}}